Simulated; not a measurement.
{"formula": "YPdZn2", "space_group": "Cmcm", "property": "surface energy and work function", "of": {"face": "(0 2 1)", "termination": "Y, with Zn at 0.81 Å beneath it as cut"}, "method": {"name": "r²SCAN on a slab", "program": "dft", "known_error": "In our r²SCAN tests, work functions were 0.2 eV too low on average and up to 0.7 (37 faces of 16 crystals), and five elements' mean surface energies within 21% of measurement; compounds' are untested."}, "notes": ["The surface stress is rough: in our test on one face of a metal, it went from 0.8 to 1.9 N/m with the mesh and the thickness.", "The cut breaks 21.8 Y–Zn (3.09 to 3.10 Å), 10.9 Y–Pd (2.95 Å), 5.5 Pd–Zn (2.64 Å) and 2.7 Zn–Zn (2.67 Å) bonds per nm², for the two new faces together.", "The slab is bare and stoichiometric. A learned potential (PET-OMat) chose its cut and starting positions, from which r²SCAN relaxed it. A reconstruction may have been missed, and no other thickness was tried."], "values": {"surface_energy_J_per_m2": 1.39, "work_function_eV": 3.22, "tensile_surface_stress_averaged_over_directions_N_per_m": 0.6, "outer_atoms_move_out_from_slab_middle_A": {"Y": -0.24}}, "structure": {"cell": {"a": 4.322, "b": 9.621, "c": 6.982}, "sites": [["Y", "4c", 0, 0.0784, 0.25], ["Pd", "4c", 0, 0.7877, 0.25], ["Zn", "8f", 0, 0.3682, 0.0605]], "relaxed_in": "r²SCAN", "starting_structure": "a calculated one from the Alexandria database", "slab": {"atoms": 24, "thickness_A": 11.9, "surface_cell": {"a": 4.32, "b": 8.75, "gamma": 75.7}}}, "ground_state": {"method": "r²SCAN", "program": "dft", "energy_above_hull_meV_per_atom": 19, "magnetic_order": "none"}, "run_times": {"this_property": ["The learned potential PET-OMat, first guess at the structure, which DFT may not use (8 atoms): 8 s on 4 vCPUs (AMD EPYC).", "The learned potential PET-OMat, screening and relaxations of candidate slabs, 3 runs (at most 112 atoms): from 39 s (1 face) to 2.4 min (13 faces) on 16 vCPUs (AMD EPYC), summing to 3.8 min.", "r²SCAN relaxation in a fixed cell, 3 runs (cell with vacuum): from 33 s (16 atoms, 81 k-points, 4 steps) to 65 s (24 atoms, 45 k-points, 5 steps) on 16 vCPUs (Intel Xeon), summing to 2.4 min.", "r²SCAN single point, 6 runs: from 27 s (8 atoms, 1,456 k-points) to 78 s (24 atoms, 91 k-points, cell with vacuum) on 16 vCPUs (Intel Xeon), summing to 4.7 min.", "Together these used 2.9 vCPU-hours.", "These runs were for 3 cuts of its faces together."]}}